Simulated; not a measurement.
{"formula": "ZnMnGa4Se8", "space_group": "P-4", "property": "orbital make-up of the electronic states", "method": {"name": "r²SCAN+rVV10, with Löwdin's projections of the states", "program": "our DFT code", "known_error": "In our tests on 61 crystals, our DFT code and VASP agreed within 0.05 eV on a centre and 1 point on a share nine times in ten, but another choice of orbitals often changes a share by 10 to 60% of itself, and typically moves a centre by 0.1 eV, or by 0.3 for an early metal's d and 0.7 for a metal's p."}, "notes": ["Our DFT code projects the states on free atoms' orbitals, made orthogonal by Löwdin's method, and our own script averages over energy, so counts and shares are approximate.", "A shell's centre is the mean energy of the middle 80% of its filled states, over all its element's atoms, and its marks are the means around their 10% and 90% points. Its count includes its share of the bonds, so a formally empty shell has one too.", "In our tests against measurement (in arXiv:1505.05245 and arXiv:2007.11150), r²SCAN put the d states of Zn and Cd 1.6 to 3.2 eV too high.", "Energies are from the valence-band top, and states are counted down to −12 eV, or −17 for Zn 3d, Ga 4s, Ga 4p and Se 4p. A shell may have gaps between its marks, so its centre is a mean and needn't be a level. Weight in a distant band can pull a mark far out, and the centre too.", "The shares of the highest filled and the lowest empty state are means over any states that are degenerate with them. Those within 0.3 eV can differ, since a flatter band nearby can outweigh that state.", "The rest of the states lies in shells that aren't named, such as most elements' outer s, or in no orbital, as between the atoms. Most metals' empty p shells aren't projected on, so their neighbours' counts and shares take in part of that weight.", "These states are calculated without spin–orbit coupling, which would split Se 4p.", "The remaining notes are on the crystal's structure and ground state.", "Without a U, the gap in r²SCAN+rVV10 of a compound with moments on an open d shell can be several times too narrow.", "r²SCAN+rVV10 can choose the wrong magnetic order, or give one to a crystal that really has none."], "structure": {"cell": {"a": 5.584, "c": 10.842}, "sites": [["Zn", "1a", 0, 0, 0], ["Mn", "1d", 0.5, 0.5, 0.5], ["Ga", "1b", 0, 0, 0.5], ["Ga", "1c", 0.5, 0.5, 0], ["Ga", "2g", 0, 0.5, 0.2478], ["Se", "4h", 0.2309, 0.2527, 0.6359], ["Se", "4h", 0.2423, 0.7345, 0.8678]], "relaxed_in": "r²SCAN+rVV10", "starting_structure": "a calculated one from the Materials Project"}, "values": {"filled_shells": {"Zn 3d": {"electrons_per_atom": 10.0, "centre_eV": -6.44, "lower_mark_eV": -6.7, "upper_mark_eV": -5.9}, "Mn 3d": {"electrons_per_atom": 5.3, "centre_eV": -2.51, "lower_mark_eV": -3.6, "upper_mark_eV": -0.7}, "Ga 4s": {"electrons_per_atom": 1.0, "centre_eV": -7.14, "lower_mark_eV": -13.3, "upper_mark_eV": -4.3}, "Ga 4p": {"electrons_per_atom": 1.7, "centre_eV": null, "lower_mark_eV": null, "upper_mark_eV": -1.6}, "Se 4p": {"electrons_per_atom": 4.6, "centre_eV": -2.41, "lower_mark_eV": -5.4, "upper_mark_eV": -0.6}}, "shares_within_0.3_eV_of_the_valence_band_top_percent": {"Se 4p": 79, "Mn 3d": 14, "Ga 4p": 3, "the rest": 4}, "shares_within_0.3_eV_of_the_conduction_band_bottom_percent": {"Mn 3d": 33, "Ga 4s": 22, "Se 4p": 20, "Ga 4p": 3, "the rest": 22}, "shares_of_the_highest_filled_state_percent": {"Se 4p": 83, "Mn 3d": 12, "Ga 4p": 1, "Zn 3d": 1, "the rest": 3}, "shares_of_the_lowest_empty_state_percent": {"Ga 4s": 29, "Se 4p": 22, "Mn 3d": 13, "the rest": 36}}, "ground_state": {"method": "r²SCAN+rVV10", "program": "our DFT code", "energy_above_hull_meV_per_atom": 1, "magnetic_order": "antiferromagnetic"}, "notes_on_the_results": {"notes": ["Part of Ga 4p lies far down, among the s bands, which pull its lower mark down to −12.8 eV, and can pull its centre too, which comes out at −5.55 eV, so neither is given as a value."]}, "run_times": {"this_property": ["Our DFT code, r²SCAN+rVV10 single point with density of states (28 atoms, 45 k-points, 360-point k-mesh for the density of states, spin-polarised): 16 min on 16 vCPUs (AMD EPYC)."]}}